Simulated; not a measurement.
{"formula": "Y3MgRh8", "space_group": "R3m", "property": "electric field gradients and quadrupole couplings", "method": {"name": "r²SCAN", "program": "dft", "known_error": "In our tests on 74 crystals, 83 quadrupole couplings of various elements lay typically 10% from the measured ones, and within 25% four times in five, though small ones can be far off."}, "notes": ["The gradients are for atoms at rest. Vzz is the tensor's principal value of largest size. A coupling is the size of eQVzz/h, for the isotope's tabulated quadrupole moment Q (Stone, IAEA, INDC(NDS)-0833, 2021). A site's number counts its element's sites in the structure's order."], "caution": "Some of these results are doubtful; see the notes after them.", "values": {"sites": {"Y1": {"Vzz_1e21_V_per_m2": 0.92, "asymmetry": 0.0}, "Y2": {"Vzz_1e21_V_per_m2": 0.2, "asymmetry": 0.0}, "Y3": {"Vzz_1e21_V_per_m2": 0.03}, "Mg": {"Vzz_1e21_V_per_m2": -0.11, "asymmetry": 0.0, "Vzz_axis": "along c (towards a neighbouring Y)", "isotope": "25Mg", "quadrupole_coupling_size_MHz": 0.533, "highest_NQR_line_MHz": 0.16}, "Rh1": {"Vzz_1e21_V_per_m2": -2.72, "asymmetry": 0.0}, "Rh2": {"Vzz_1e21_V_per_m2": -4.6, "asymmetry": 0.0}, "Rh3": {"Vzz_1e21_V_per_m2": -4.47, "asymmetry": 0.24}, "Rh4": {"Vzz_1e21_V_per_m2": -3.8, "asymmetry": 0.31}}}, "structure": {"cell": {"a": 5.263, "c": 25.787}, "sites": [["Y", "3a", 0, 0, 0], ["Y", "3a", 0, 0, 0.1276], ["Y", "3a", 0, 0, 0.5078], ["Mg", "3a", 0, 0, 0.6306], ["Rh", "3a", 0, 0, 0.3157], ["Rh", "3a", 0, 0, 0.8159], ["Rh", "9b", 0.1669, 0.8331, 0.3986], ["Rh", "9b", 0.1672, 0.8328, 0.8999]], "relaxed_in": "r²SCAN", "starting_structure": "a calculated one from the Alexandria database"}, "ground_state": {"method": "r²SCAN", "program": "dft", "energy_above_hull_meV_per_atom": 0, "magnetic_order": "none"}, "notes_on_the_results": {"notes": ["At Y1, Y2, Y3, Rh1, Rh2, Rh3 and Rh4, a coarser mesh of k-points may change the gradient by up to a quarter, or by 0.04 × 10²¹ V/m² where it is small.", "At Y3 the asymmetry comes out as 0.00. Only Vzz is given as a value, and it shows only that the gradient is near zero, since in a metal so small a one may be mostly the k-mesh's noise."]}, "run_times": {"this_property": ["r²SCAN single point with electric field gradients (12 atoms, 864 k-points): 16 s on 16 vCPUs (AMD EPYC).", "r²SCAN single point with electric field gradients (12 atoms, 500 k-points): 34 s on 4 vCPUs (AMD EPYC).", "Together these used 6.5 vCPU-minutes."]}}